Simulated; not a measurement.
{"formula": "InS", "space_group": "C2/m", "property": "relaxed structure and formation energy", "method": {"name": "r²SCAN+rVV10", "program": "dft", "known_error": "On layered crystals in our tests, it missed measured formation enthalpies by 0.08 eV per atom and volumes by 1.9% on average. Its competing phases and elements may have used any of our builds. Put on one zero, their energies agreed within 0.13 meV per atom in nine of ten, but about one magnetic run in fifty ended in another state."}, "notes": ["The hull is built from a list of measured and predicted phases of these elements, in the same method. Most of those were relaxed by a learned potential and then loosely by DFT, which in a few left the potential's cell as it was.", "The formation energy is relative to fcc In and orthorhombic S₈.", "The gap in r²SCAN+rVV10 is typically 20 to 30% too narrow, by our tests."], "values": {"formation_energy_eV_per_atom": -0.696, "energy_above_hull_meV_per_atom": 11, "cohesive_energy_eV_per_atom": 3.56, "band_gap_eV": 1.39, "gap_is_direct": false, "least_direct_gap_eV": 1.92, "density_g_per_cm3": 5.2, "volume_Å3_per_atom": 23.47, "magnetic_order": "none", "dimensions_of_bonding": 2, "is_polar": false, "nearest_neighbours_Å": {"In–S": 2.55}, "neighbours": {"In": "3 S (1 at 2.55 and 2 at 2.58 Å) and 1 In at 2.77 Å [InS₃, with angles of 90 and 100°]", "S": "3 In (1 at 2.55 and 2 at 2.58 Å)"}, "lowest_mixture_of_other_formulas": [{"formula": "In6S7", "space_group": "P2_1/m", "share_of_atoms": 0.65, "formation_energy_eV_per_atom": -0.719, "structure_is_from": "the Materials Project"}, {"formula": "In4S3", "space_group": "Pnnm", "share_of_atoms": 0.35, "formation_energy_eV_per_atom": -0.584, "structure_is_by_analogy": true}], "energy_above_that_mixture_meV_per_atom": -24}, "measured": ["Measured on InS (Pnnm): band gap 1.9 eV (single crystal, 300 K, optical measurements).", "Measured on InS (Pnnm): density 5.18 g/cm³.", "Measured on InS (orthorhombic, Pnnm): density 5.2 g/cm³ (298 K).", "Measured on InS (Pnnm): formation enthalpy -32 kcal/mol (298 K).", "Measured on InS (Pnnm): formation enthalpy -33 kcal/mol (298 K).", "Measured on InS (Pnnm): smallest direct gap 2.45 eV (single crystal, 290 K, electroreflectance).", "Measured on InS (orthorhombic, Pnnm): smallest direct gap 2.58 eV (single crystal, 10 K, optical absorption).", "Measured on InS (Pnnm): volume 23.29 Å³/atom (diffraction)."], "structure": {"cell": {"a": 11.594, "b": 3.958, "c": 4.374, "beta": 110.69}, "sites": [["In", "4i", 0.1166, 0, 0.4802], ["S", "4i", 0.3429, 0, 0.8473]], "relaxed_in": "r²SCAN+rVV10", "before_relaxation": {"source": "a calculated one from the Alexandria database", "space_group": "C2/m", "cell": {"a": 11.52, "b": 3.982, "c": 4.828, "beta": 110.41}, "sites": [["In", "4i", 0.1143, 0, 0.4564], ["S", "4i", 0.3386, 0, 0.8276]]}}, "notes_on_the_results": {"notes": ["DFT reaches this structure both by itself and after a learned potential has taken the relaxation's first steps. No distortion of lower symmetry was looked for, except any that an order of spins or orbitals brings, so the crystal may be unstable against one.", "Through its 3 S, In shares edges with 2 In, and corners with 2 In (In–S–In 100°).", "The strongest bonds, judged by their lengths, form layers, and the shortest contact between those is S–S at 3.41 Å.", "The crystal lies 11 meV per atom above another structure of this formula, a measured one (COD 1540925) in space group Pnnm. That structure has a formation energy of −0.706 eV per atom and 23.7 Å³ per atom, and is listed with 8 atoms in its primitive cell. On its own mesh of k-points, that structure's gap is 1.6 eV in r²SCAN+rVV10.", "No moments survive from a start with parallel spins.", "The band gap is indirect, from a point near k = (0.53, 0, −0.36) to a point near k = (0.77, 0, −0.01). The least direct gap lies at a point near k = (0.88, 0, −0.04). Here k is in the reciprocal axes of the conventional cell."]}, "run_times": {"relaxation_and_ground_state": ["The learned potential PET-MAD, first guess at the structure, which DFT may not use (4 atoms): 12 s on 4 vCPUs (AMD EPYC).", "r²SCAN+rVV10 single point, 2 runs (4 atoms, 100 k-points, spin-polarised): 7 s each on 4 vCPUs (AMD EPYC).", "r²SCAN+rVV10 relaxation, 3 runs (4 atoms): from 9 s (60 k-points, 8 steps) to 12 s (100 k-points, 9 steps) on 4 vCPUs (AMD EPYC), summing to 30 s.", "r²SCAN+rVV10 relaxation (4 atoms, 392 k-points, 5 steps): 10 s on 16 vCPUs (AMD EPYC).", "r²SCAN+rVV10 single point with band energies, 3 runs (4 atoms, 120 k-points): from 5 s (bands at 24 k-points) to 8 s (bands at 166 k-points) on 4 vCPUs (AMD EPYC), summing to 20 s.", "Together these used 7.7 vCPU-minutes."]}}